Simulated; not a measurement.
{"formula": "Ni3B7O13Cl", "space_group": "F-43c", "property": "altermagnetism and spin splitting", "method": {"name": "r²SCAN+U (U = 2.4 eV on Ni)", "program": "dft", "known_error": "Its classing of a given order agreed with a second analysis for all 137 antiferromagnets in our tests, and r²SCAN overstated the largest splitting by 40% in the one metal that we set against photoemission (Yang et al., arXiv:2405.12575)."}, "notes": ["In the calculated order, spins are opposed in half of the Ni–Ni pairs at 4.24 Å and in all at 5.99 Å. The real crystal's pattern can be another.", "The remaining notes are on the crystal's structure and ground state.", "In our tests on oxides of divalent Mn or Ni, the gap in r²SCAN with a U was mostly too narrow, by up to 1.8 eV.", "r²SCAN+U can choose the wrong magnetic order, or give one to a crystal that really has none."], "caution": "The crystal's structure or ground state is in some doubt; see the notes after the results.", "values": {"is_altermagnet": true, "largest_spin_moment_within_a_sphere_μB": 1.72, "wave_type": "g", "mean_splitting_in_the_top_1_eV_of_filled_states_eV": 0.008, "mean_splitting_in_the_bottom_1_eV_of_empty_states_eV": 0.0, "largest_splitting_in_those_filled_states_eV": 0.059, "is_clearly_below_other_sorts_of_order": true, "best_other_order_less_best_altermagnet_meV_per_magnetic_atom": 1.1}, "structure": {"cell": {"a": 11.988}, "sites": [["Ni", "24c", 0, 0.25, 0.25], ["B", "24d", 0.25, 0, 0], ["B", "32e", 0.0805, 0.0805, 0.0805], ["O", "8a", 0, 0, 0], ["O", "96h", 0.0182, 0.0984, 0.1803], ["Cl", "8b", 0.25, 0.25, 0.25]], "relaxed_in": "r²SCAN+U (U = 2.4 eV on Ni)", "starting_structure": "a calculated one from the Materials Cloud three-dimensional crystals database, as copied in the data set Massive Atomic Diversity"}, "ground_state": {"method": "r²SCAN+U", "program": "dft", "energy_above_hull_meV_per_atom": 13, "magnetic_order": "antiferromagnetic"}, "notes_on_the_results": {"notes": ["It is an altermagnet, of g-wave type. No translation or inversion takes one spin's atoms to the other's, but a glide reflection does. So the two spins' bands are split, with a sign that changes across four surfaces through Γ. Of the orders that were searched, the best that isn't an altermagnet lies 1.1 meV per Ni higher. That compares the best order of each sort on the structure and k-points of the search's rougher runs, and so leaves out what each gains by relaxing. An order that alternates from cell to cell is no altermagnet. For each of the 3 distinct ways to double the cell, the one that is most like this order was also run, with no atom moved from this order's own relaxed structure. The lowest of those, which alternates across the (100) planes, lies 2.4 meV per Ni higher. The energy that is given for the best other order counts the lowest of the doubled cells too.", "The splittings leave out spin–orbit coupling, and are between each band and the same band of the other spin at its k-point. A mean splitting is over a mesh of 251 k-points that is skewed to keep off the planes where symmetry allows no splitting. The largest splitting found in the top 1 eV of the filled states is 0.059 eV, between −0.74 and −0.68 eV from the valence top, at a point near k = (0.6, 0.2, 0.2). Bands are paired in order of energy, which understates a splitting where they cross. Here k is in the reciprocal axes of the conventional cell.", "The remaining notes are on the crystal's structure and ground state.", "The crystal lies 13 meV per atom above another structure of this formula, in space group Pca2_1."]}, "run_times": {"this_property": ["r²SCAN+U single point with band energies (48 atoms, 5×5×5 k-mesh, bands at 125 k-points, spin-polarised): 2.5 min on 16 vCPUs (AMD EPYC).", "r²SCAN+U single point, 4 runs (spin-polarised): from 32 s (48 atoms, 4×4×4 k-mesh) to 99 s (96 atoms, 32 k-points) on 16 vCPUs (AMD EPYC), summing to 4.4 min.", "Together these used 1.8 vCPU-hours."]}}